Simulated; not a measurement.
{"series": "a molecule that passivates one dangling bond and frees an H atom (at H109, a dangling bond on Si, backed by two Si and one Ge (a model of the Pb1 centre)) in a stack of SiO₂ on strained Si₀.₅Ge₀.₅(001), by the molecule", "what_changes": "the molecule", "about": "These values are gathered from the members' own records, and the series may have further members that aren't given here. A pair of members is compared in the methods that have both. The methods disagree on it if two put it in opposite orders, each by more than any stated margin, and it's otherwise too close to tell if one is within that margin. Signs are counted likewise. A percentage is null where the mean size is within the margin. Agreement between methods doesn't show that they're right.", "quantities": [{"quantity": "the barrier from the start, in eV", "methods_and_checks": ["Plane-wave PAW DFT, with waves that fade out about a cutoff of 510 eV and end at 561, the one k-point (¼, ¼, ¼) and 0.01 eV of Gaussian smearing. A learned potential proposed each route, and r²SCAN and HSE06 each relaxed its ends and its elastic band, unless a member's note says otherwise. The other hybrids are single points on HSE06's path, and the other functionals on r²SCAN's. Each member has its own lowest route, so the partner atoms can differ, as well as what the series changes. A route has a start and an end. Each is this route's own local minimum, with the reactants or the products side by side, and their lowest form can lie well under it. A site alone was relaxed once from the clean stack's structure, with no search for lower forms. Against 10 measured activation energies of H₂'s reaction with dangling bonds and of the H's loss, with zero-point terms, HSE06 was 0.35 eV off on average (16% of their size). That missed our marks, but beat predicting no change between like cases. The others' mean misses were: HISS 0.36 eV (17%), r²SCAN 0.39 eV (18%). At the Si and Ge of a channel, its barriers counted from H₂ in the gas were on average 0.33 eV too low (21%), and its energies to free an H atom 0.48 eV too high (18%). Some of the measured barriers count from H₂ dissolved in the oxide, which could move that first error by 0.1 eV (6%) either way. Those are all in Si, SiGe, SiC or SiO₂, and no other material's, passivant's or step's energy was checked. On SiO₂ on strained Si₀.₅Ge₀.₅(001): The disorder of so small a cell leaves a built-in field of about 0.5 V/nm in the film, in HSE06, which shifts its levels with depth."], "members": [{"member": "HCl"}, {"member": "HF", "note": "In HSE06 and r²SCAN the H that is given off ends bonded to Si99, and not as a free atom."}, {"member": "H₂", "HSE06": 1.22, "HISS": 1.2, "LC-ωPBE": 1.19, "r²SCAN": 1.23, "r²SCAN+rVV10": 1.22, "RPBE": 1.33}, {"member": "H₂O", "note": "In HSE06 the step between the relaxed ends differs from its name, as Ge91–Si102 also breaks. In HSE06 and r²SCAN the H that is given off ends bonded to Si102, and not as a free atom. In HSE06 and r²SCAN the program warned that an end may lie above its minimum, which would make the barrier from it too low. In r²SCAN another route's end, with the products placed otherwise, lies 0.79 eV under this one's, so the barrier from there is that much higher. The two paths differ in whether Ge91–Si102 changes, so some of the functionals' spread may come from that. HSE06's end relaxed to another structure than r²SCAN's, with an atom over 0.7 Å away, so their reaction energies and the barriers from there can't be compared.", "LC-ωPBE": 1.83, "r²SCAN": 1.76}, {"member": "NH₃", "note": "In HSE06 and r²SCAN the step between the relaxed ends differs from its name, as Si97–Si102 also breaks. In HSE06 and r²SCAN the H that is given off ends bonded to Si102, and not as a free atom.", "r²SCAN": 1.67}]}, {"quantity": "the reverse barrier, in eV", "methods_and_checks": ["Plane-wave PAW DFT, with waves that fade out about a cutoff of 510 eV and end at 561, the one k-point (¼, ¼, ¼) and 0.01 eV of Gaussian smearing. A learned potential proposed each route, and r²SCAN and HSE06 each relaxed its ends and its elastic band, unless a member's note says otherwise. The other hybrids are single points on HSE06's path, and the other functionals on r²SCAN's. Each member has its own lowest route, so the partner atoms can differ, as well as what the series changes. A route has a start and an end. Each is this route's own local minimum, with the reactants or the products side by side, and their lowest form can lie well under it. A site alone was relaxed once from the clean stack's structure, with no search for lower forms. Against 10 measured activation energies of H₂'s reaction with dangling bonds and of the H's loss, with zero-point terms, HSE06 was 0.35 eV off on average (16% of their size). That missed our marks, but beat predicting no change between like cases. The others' mean misses were: HISS 0.36 eV (17%), r²SCAN 0.39 eV (18%). At the Si and Ge of a channel, its barriers counted from H₂ in the gas were on average 0.33 eV too low (21%), and its energies to free an H atom 0.48 eV too high (18%). Some of the measured barriers count from H₂ dissolved in the oxide, which could move that first error by 0.1 eV (6%) either way. Those are all in Si, SiGe, SiC or SiO₂, and no other material's, passivant's or step's energy was checked. On SiO₂ on strained Si₀.₅Ge₀.₅(001): The disorder of so small a cell leaves a built-in field of about 0.5 V/nm in the film, in HSE06, which shifts its levels with depth."], "members": [{"member": "HCl", "HSE06": 0.39, "HISS": 0.5, "LC-ωPBE": 0.63, "r²SCAN": 0.27, "r²SCAN+rVV10": 0.28, "RPBE": 0.28}, {"member": "HF", "note": "In HSE06 and r²SCAN the H that is given off ends bonded to Si99, and not as a free atom.", "HSE06": 1.57, "HISS": 1.7, "LC-ωPBE": 1.63, "r²SCAN": 1.56, "r²SCAN+rVV10": 1.54, "RPBE": 1.45}, {"member": "H₂", "HSE06": 0.15, "HISS": 0.17, "LC-ωPBE": 0.2, "r²SCAN": 0.08, "r²SCAN+rVV10": 0.08, "RPBE": 0.19}, {"member": "H₂O", "note": "The two functionals' paths differ, so only the values on HSE06's are given here. In HSE06 the step between the relaxed ends differs from its name, as Ge91–Si102 also breaks. In HSE06 and r²SCAN the H that is given off ends bonded to Si102, and not as a free atom. In HSE06 and r²SCAN the program warned that an end may lie above its minimum, which would make the barrier from it too low. In r²SCAN another route's end, with the products placed otherwise, lies 0.79 eV under this one's, so the barrier from there is that much higher. The two paths differ in whether Ge91–Si102 changes, so some of the functionals' spread may come from that. HSE06's end relaxed to another structure than r²SCAN's, with an atom over 0.7 Å away, so their reaction energies and the barriers from there can't be compared.", "HSE06": 1.22, "HISS": 1.39, "LC-ωPBE": 1.35}], "agreement": {"margin": 0.05, "all methods": {"on_each_member's_sign": {"agree": 4, "disagree": 0}, "on_each_pair's_order": {"agree": 6, "disagree": 0}}, "HISS against HSE06": {"on_each_member's_sign": {"agree": 4, "disagree": 0}, "on_each_pair's_order": {"agree": 6, "disagree": 0}, "mean_difference": 0.107, "mean_absolute_difference_as_percent_of_the_mean_size": 12.9, "mean_absolute_difference_in_changes_between_members_as_percent_of_their_mean_size": 9.2}, "LC-ωPBE against HSE06": {"on_each_member's_sign": {"agree": 4, "disagree": 0}, "on_each_pair's_order": {"agree": 6, "disagree": 0}, "mean_difference": 0.12, "mean_absolute_difference_as_percent_of_the_mean_size": 14.4, "mean_absolute_difference_in_changes_between_members_as_percent_of_their_mean_size": 12.6}, "r²SCAN against HSE06": {"on_each_member's_sign": {"agree": 3, "disagree": 0}, "on_each_pair's_order": {"agree": 3, "disagree": 0}, "mean_difference": -0.0667, "mean_absolute_difference_as_percent_of_the_mean_size": 9.5, "mean_absolute_difference_in_changes_between_members_as_percent_of_their_mean_size": 7.7}, "r²SCAN+rVV10 against HSE06": {"on_each_member's_sign": {"agree": 3, "disagree": 0}, "on_each_pair's_order": {"agree": 3, "disagree": 0}, "mean_difference": -0.07, "mean_absolute_difference_as_percent_of_the_mean_size": 10.0, "mean_absolute_difference_in_changes_between_members_as_percent_of_their_mean_size": 5.6}, "RPBE against HSE06": {"on_each_member's_sign": {"agree": 3, "disagree": 0}, "on_each_pair's_order": {"agree": 3, "disagree": 0}, "mean_difference": -0.0633, "mean_absolute_difference_as_percent_of_the_mean_size": 12.8, "mean_absolute_difference_in_changes_between_members_as_percent_of_their_mean_size": 11.3}}}, {"quantity": "the reaction energy, in eV", "methods_and_checks": ["Plane-wave PAW DFT, with waves that fade out about a cutoff of 510 eV and end at 561, the one k-point (¼, ¼, ¼) and 0.01 eV of Gaussian smearing. A learned potential proposed each route, and r²SCAN and HSE06 each relaxed its ends and its elastic band, unless a member's note says otherwise. The other hybrids are single points on HSE06's path, and the other functionals on r²SCAN's. Each member has its own lowest route, so the partner atoms can differ, as well as what the series changes. A route has a start and an end. Each is this route's own local minimum, with the reactants or the products side by side, and their lowest form can lie well under it. A site alone was relaxed once from the clean stack's structure, with no search for lower forms. Against 10 measured activation energies of H₂'s reaction with dangling bonds and of the H's loss, with zero-point terms, HSE06 was 0.35 eV off on average (16% of their size). That missed our marks, but beat predicting no change between like cases. The others' mean misses were: HISS 0.36 eV (17%), r²SCAN 0.39 eV (18%). At the Si and Ge of a channel, its barriers counted from H₂ in the gas were on average 0.33 eV too low (21%), and its energies to free an H atom 0.48 eV too high (18%). Some of the measured barriers count from H₂ dissolved in the oxide, which could move that first error by 0.1 eV (6%) either way. Those are all in Si, SiGe, SiC or SiO₂, and no other material's, passivant's or step's energy was checked. On SiO₂ on strained Si₀.₅Ge₀.₅(001): The disorder of so small a cell leaves a built-in field of about 0.5 V/nm in the film, in HSE06, which shifts its levels with depth."], "members": [{"member": "HCl", "HSE06": 1.29, "HISS": 1.23, "LC-ωPBE": 1.21, "r²SCAN": 1.33, "r²SCAN+rVV10": 1.31, "RPBE": 1.48}, {"member": "HF", "note": "In HSE06 and r²SCAN the H that is given off ends bonded to Si99, and not as a free atom.", "HSE06": 0.29, "HISS": 0.31, "LC-ωPBE": 0.33, "r²SCAN": 0.19, "r²SCAN+rVV10": 0.18, "RPBE": 0.35}, {"member": "H₂", "HSE06": 1.06, "HISS": 1.03, "LC-ωPBE": 0.99, "r²SCAN": 1.15, "r²SCAN+rVV10": 1.14, "RPBE": 1.14}, {"member": "H₂O", "note": "The two functionals' paths differ, so only the values on HSE06's are given here. In HSE06 the step between the relaxed ends differs from its name, as Ge91–Si102 also breaks. In HSE06 and r²SCAN the H that is given off ends bonded to Si102, and not as a free atom. In HSE06 and r²SCAN the program warned that an end may lie above its minimum, which would make the barrier from it too low. In r²SCAN another route's end, with the products placed otherwise, lies 0.79 eV under this one's, so the barrier from there is that much higher. The two paths differ in whether Ge91–Si102 changes, so some of the functionals' spread may come from that. HSE06's end relaxed to another structure than r²SCAN's, with an atom over 0.7 Å away, so their reaction energies and the barriers from there can't be compared.", "HSE06": 0.57, "HISS": 0.52, "LC-ωPBE": 0.48}], "agreement": {"margin": 0.05, "all methods": {"on_each_member's_sign": {"agree": 4, "disagree": 0}, "on_each_pair's_order": {"agree": 6, "disagree": 0}}, "HISS against HSE06": {"on_each_member's_sign": {"agree": 4, "disagree": 0}, "on_each_pair's_order": {"agree": 6, "disagree": 0}, "mean_difference": -0.03, "mean_absolute_difference_as_percent_of_the_mean_size": 5.0, "mean_absolute_difference_in_changes_between_members_as_percent_of_their_mean_size": 7.4}, "LC-ωPBE against HSE06": {"on_each_member's_sign": {"agree": 4, "disagree": 0}, "on_each_pair's_order": {"agree": 6, "disagree": 0}, "mean_difference": -0.05, "mean_absolute_difference_as_percent_of_the_mean_size": 8.7, "mean_absolute_difference_in_changes_between_members_as_percent_of_their_mean_size": 11.5}, "r²SCAN against HSE06": {"on_each_member's_sign": {"agree": 3, "disagree": 0}, "on_each_pair's_order": {"agree": 3, "disagree": 0}, "mean_difference": 0.01, "mean_absolute_difference_as_percent_of_the_mean_size": 8.7, "mean_absolute_difference_in_changes_between_members_as_percent_of_their_mean_size": 19.0}, "r²SCAN+rVV10 against HSE06": {"on_each_member's_sign": {"agree": 3, "disagree": 0}, "on_each_pair's_order": {"agree": 3, "disagree": 0}, "mean_difference": -0.00333, "mean_absolute_difference_as_percent_of_the_mean_size": 8.0, "mean_absolute_difference_in_changes_between_members_as_percent_of_their_mean_size": 19.0}, "RPBE against HSE06": {"on_each_member's_sign": {"agree": 3, "disagree": 0}, "on_each_pair's_order": {"agree": 3, "disagree": 0}, "mean_difference": 0.11, "mean_absolute_difference_as_percent_of_the_mean_size": 12.5, "mean_absolute_difference_in_changes_between_members_as_percent_of_their_mean_size": 13.0}}}, {"quantity": "the top's height over the separated reactants, with the site neutral, any molecule in the gas and any carrier at the band edge of Si₀.₅Ge₀.₅, in eV", "methods_and_checks": ["Plane-wave PAW DFT, with waves that fade out about a cutoff of 510 eV and end at 561, the one k-point (¼, ¼, ¼) and 0.01 eV of Gaussian smearing. A learned potential proposed each route, and r²SCAN and HSE06 each relaxed its ends and its elastic band, unless a member's note says otherwise. The other hybrids are single points on HSE06's path, and the other functionals on r²SCAN's. Each member has its own lowest route, so the partner atoms can differ, as well as what the series changes. A route has a start and an end. Each is this route's own local minimum, with the reactants or the products side by side, and their lowest form can lie well under it. A site alone was relaxed once from the clean stack's structure, with no search for lower forms. Against 10 measured activation energies of H₂'s reaction with dangling bonds and of the H's loss, with zero-point terms, HSE06 was 0.35 eV off on average (16% of their size). That missed our marks, but beat predicting no change between like cases. The others' mean misses were: HISS 0.36 eV (17%), r²SCAN 0.39 eV (18%). At the Si and Ge of a channel, its barriers counted from H₂ in the gas were on average 0.33 eV too low (21%), and its energies to free an H atom 0.48 eV too high (18%). Some of the measured barriers count from H₂ dissolved in the oxide, which could move that first error by 0.1 eV (6%) either way. Those are all in Si, SiGe, SiC or SiO₂, and no other material's, passivant's or step's energy was checked. On SiO₂ on strained Si₀.₅Ge₀.₅(001): The disorder of so small a cell leaves a built-in field of about 0.5 V/nm in the film, in HSE06, which shifts its levels with depth."], "members": [{"member": "HCl"}, {"member": "HF", "note": "In HSE06 and r²SCAN the H that is given off ends bonded to Si99, and not as a free atom."}, {"member": "H₂", "HSE06": 1.39, "HISS": 1.32, "LC-ωPBE": 1.32, "r²SCAN+rVV10": 1.24}, {"member": "H₂O", "note": "In HSE06 the step between the relaxed ends differs from its name, as Ge91–Si102 also breaks. In HSE06 and r²SCAN the H that is given off ends bonded to Si102, and not as a free atom. In HSE06 and r²SCAN the program warned that an end may lie above its minimum, which would make the barrier from it too low. In r²SCAN another route's end, with the products placed otherwise, lies 0.79 eV under this one's, so the barrier from there is that much higher. The two paths differ in whether Ge91–Si102 changes, so some of the functionals' spread may come from that. HSE06's end relaxed to another structure than r²SCAN's, with an atom over 0.7 Å away, so their reaction energies and the barriers from there can't be compared.", "r²SCAN": 1.43, "r²SCAN+rVV10": 1.22, "RPBE": 2.04}, {"member": "NH₃", "note": "In HSE06 and r²SCAN the step between the relaxed ends differs from its name, as Si97–Si102 also breaks. In HSE06 and r²SCAN the H that is given off ends bonded to Si102, and not as a free atom.", "HISS": 2.0, "r²SCAN": 1.67, "r²SCAN+rVV10": 1.43, "RPBE": 2.36}]}, {"quantity": "the reaction energy between the separated reactants and products, in eV", "methods_and_checks": ["Plane-wave PAW DFT, with waves that fade out about a cutoff of 510 eV and end at 561, the one k-point (¼, ¼, ¼) and 0.01 eV of Gaussian smearing. A learned potential proposed each route, and r²SCAN and HSE06 each relaxed its ends and its elastic band, unless a member's note says otherwise. The other hybrids are single points on HSE06's path, and the other functionals on r²SCAN's. Each member has its own lowest route, so the partner atoms can differ, as well as what the series changes. A route has a start and an end. Each is this route's own local minimum, with the reactants or the products side by side, and their lowest form can lie well under it. A site alone was relaxed once from the clean stack's structure, with no search for lower forms. Against 10 measured activation energies of H₂'s reaction with dangling bonds and of the H's loss, with zero-point terms, HSE06 was 0.35 eV off on average (16% of their size). That missed our marks, but beat predicting no change between like cases. The others' mean misses were: HISS 0.36 eV (17%), r²SCAN 0.39 eV (18%). At the Si and Ge of a channel, its barriers counted from H₂ in the gas were on average 0.33 eV too low (21%), and its energies to free an H atom 0.48 eV too high (18%). Some of the measured barriers count from H₂ dissolved in the oxide, which could move that first error by 0.1 eV (6%) either way. Those are all in Si, SiGe, SiC or SiO₂, and no other material's, passivant's or step's energy was checked. On SiO₂ on strained Si₀.₅Ge₀.₅(001): The disorder of so small a cell leaves a built-in field of about 0.5 V/nm in the film, in HSE06, which shifts its levels with depth."], "members": [{"member": "HCl", "HSE06": 1.5, "HISS": 1.39, "LC-ωPBE": 1.4, "r²SCAN": 1.4, "r²SCAN+rVV10": 1.18, "RPBE": 2.02}, {"member": "HF", "note": "In HSE06 and r²SCAN the H that is given off ends bonded to Si99, and not as a free atom.", "HSE06": 0.6, "HISS": 0.49, "LC-ωPBE": 0.47, "r²SCAN": 0.5, "r²SCAN+rVV10": 0.43, "RPBE": 0.89}, {"member": "H₂", "HSE06": 1.21, "HISS": 1.14, "LC-ωPBE": 1.09, "r²SCAN+rVV10": 1.32, "RPBE": 1.46}]}]}